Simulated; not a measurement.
{"formula": "Li2SnO3", "space_group": "C2/c", "property": "band gap's change with temperature", "method": {"name": "the non-adiabatic theory of Allen, Heine and Cardona, with r²SCAN's electrons and harmonic phonons from displaced atoms in a supercell", "program": "VASP 6.6.1, with our DFT code for the Born charges and the electronic permittivity; UPET 0.3.1 for the learned potentials; phonopy 4.13.0 to test the phonons; and our own scripts for the force constants, the longest polar waves and Fröhlich's estimate", "known_error": "In our tests on tetrahedral group IV, III–V and II–VI semiconductors, 12 slopes near 300 K were typically 12% off measurement, mostly too gentle, and 15 zero-point shifts 40% off (most against the values in Miglio et al., arXiv:2011.12765), mostly too large in size, but other crystals may err far more: in LiH the method missed nearly all of the gap's measured fall from 0 to 300 K."}, "notes": ["Each shift, and each change of the cell, is from the static crystal, whose atoms are at rest. A band edge's shift is positive upward in energy. The edges' wave vectors are the ground state's, and a real or warm crystal may order its valleys otherwise. Excitons, spin–orbit coupling and the phonons' anharmonicity are left out.", "The phonons were calculated in one supercell, of 72 atoms and with one wave vector for its electrons, and interpolated to a mesh of 16×16×8, with a correction for longer polar waves.", "A broadening of the levels by 20 meV leaves the polar phonons' part of the slope unsure by about 20%, and usually too steep.", "Fröhlich's binding, αħω, is what the field of the polar phonons alone would give a carrier at its band edge, and is only for comparison. Its mass is the square of the mean of √m over directions and over the edge's bands, a polar phonon's energy from the edge.", "A band edge's k is in the reciprocal vectors of the cell that is given.", "The remaining notes are on the crystal's structure and ground state.", "The gap in r²SCAN is typically 20 to 30% too narrow, by our tests."], "caution": "Some of these results are doubtful; see the notes after them.", "values": {"slope_at_300_K_meV_per_K": null, "zero_point_shift_meV": null, "shift_at_300_K_meV": null, "change_from_0_to_300_K_meV": null, "band_gap_at_300_K_in_r²SCAN_eV": null, "by_vibrations_at_a_fixed_lattice": {"slope_at_300_K_meV_per_K": -0.8, "zero_point_shift_meV": -653, "shift_at_300_K_meV": -767}, "valence_edge_at_a_fixed_lattice": {"at": "the zone-boundary point k = (0, 1, 0)", "slope_at_300_K_meV_per_K": 0.43, "zero_point_shift_meV": 421, "shift_at_300_K_meV": 479}, "conduction_edge_at_a_fixed_lattice": {"at": "Γ", "slope_at_300_K_meV_per_K": -0.37, "zero_point_shift_meV": -232, "shift_at_300_K_meV": -289}, "frohlich_coupling": {"hole": 6.3, "electron": 2.3}, "frohlich_binding_meV": {"hole": 442, "electron": 158}, "frohlich_mass_m_e": {"hole": 3.6, "electron": 0.46}, "mean_electronic_permittivity": 3.4, "mean_static_permittivity": 17.5, "mean_polar_phonon_meV": 70, "mean_phonon_meV": 44, "rms_displacement_along_one_axis_pm": {"Li": {"0 K": 9.8, "300 K": 15.2}, "O": {"0 K": 5.5, "300 K": 8.3}, "Sn": {"0 K": 3.2, "300 K": 6.8}}}, "structure": {"cell": {"a": 5.287, "b": 9.182, "c": 9.984, "beta": 100.33}, "sites": [["Li", "4c", 0.25, 0.25, 0], ["Li", "4e", 0, 0.5852, 0.25], ["Li", "8f", 0.2354, 0.4222, 0.4991], ["Sn", "4e", 0, 0.2497, 0.25], ["Sn", "4e", 0, 0.9172, 0.25], ["O", "8f", 0.1108, 0.0832, 0.1331], ["O", "8f", 0.1346, 0.4076, 0.1305], ["O", "8f", 0.1362, 0.2404, 0.6331]], "relaxed_in": "r²SCAN", "starting_structure": "a calculated one from the Materials Project"}, "ground_state": {"method": "r²SCAN", "program": "our DFT code", "energy_above_hull_meV_per_atom": 0, "band_gap_eV": 4.12, "band_gap_with_spin_orbit_eV": 4.12, "magnetic_order": "none"}, "notes_on_the_results": {"notes": ["The thermal expansion is left out, since in the learned potential PET-OMAD, which relaxes the structure in place of DFT, some modes change so steeply with strain that the approximation fails by 300 K, as it does near a soft mode or in a very anharmonic crystal.", "Taken at face value it gives a mean linear coefficient of 55.4 × 10⁻⁶/K.", "Without the expansion there are no totals, and the values at a fixed lattice aren't those of a real crystal.", "Halving that mesh moves the shifts at 0 and 300 K by 18 and 11 meV, and the slope by 0.05 meV/K.", "Another valley lies close to the valence edge, and may shift differently.", "A hole couples so strongly that it may well trap itself, which this theory leaves out.", "In VASP's runs for the vibrations, the gap between the wave vectors of the ground state's edges is 4.11 eV before any shift."]}, "run_times": {"this_property": ["Our DFT code, r²SCAN single point (24 atoms, 45 k-points): 14 s on 4 vCPUs (Intel Xeon).", "Our DFT code, r²SCAN DFPT permittivity and Born charges with their ground state (24 atoms, 45 k-points, further k-points of its own for the field's response): 16 s on 16 vCPUs (AMD EPYC).", "The learned potential PET-OMAD, relaxation, and quasi-harmonic phonons in supercells (24-atom unit cell): 2.2 min on 16 vCPUs (Intel Xeon).", "Our DFT code, r²SCAN single point with band energies (24 atoms, 45 k-points, bands at 17 k-points): 14 s on 4 vCPUs (Intel Xeon 6975P-C)."]}}